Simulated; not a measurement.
{"material": "Ge₀.₉₃₇₅Sn₀.₀₆₂₅/ZnSe on Ge(110)", "family": "junctions between semiconductors of different families", "design": {"substrate": "Ge", "face": "110", "first": "Ge0.9375Sn0.0625", "second": "ZnSe"}, "junction": "Ge₀.₉₃₇₅Sn₀.₀₆₂₅/ZnSe on Ge(110)", "substrate": "Ge", "face": "110", "method": "VASP. Each layer is strained to the substrate's lattice and relaxed in r²SCAN+rVV10. Its band edges are HSE06's, plus the shift that spin–orbit coupling gives the valence edge in r²SCAN. A superlattice of the two, relaxed in r²SCAN, lines them up. An alloy's conduction edge is the centre of its lowest unfolded valley. Its valence edge comes from the centre of its cell's three top levels, split again by the standard three-band formula, with its parents' calculated splitting under this strain and the cell's own strength of spin–orbit coupling.", "check_against_measurements": {"summary": "Against 14 measured junctions between families, the barrier for holes missed by 0.38 eV on average and by up to 0.75. Ten have germanium or its tin alloy as one side, six of them from one laboratory, and all ten steps came out too large in size. Only two join a III–V to a II–VI, and both came out about 0.2 eV too small. The other two, with silicon and copper chloride, came out 0.6 eV too small, and silicon-rich layers were left out of these rules after that was seen. Ten were measured on (001), where the offset depends on the interface's make-up, and all were calculated on (110). Barriers for electrons missed by 0.34 on average, their changes were no better than predicting none, and the gaps weren't scored.", "properties": {"barrier for holes": {"bar": "missed, with values 0.38 eV off on average against a bar of 0.34, though its error in a change is 0.17 where predicting no change has 0.49", "least_change_taken_as_resolved": "0.65 eV"}}, "failed": {"barrier for electrons": "an error in a change of 0.34 eV, against a bar of 0.17 and 0.33 for predicting no change"}}, "limits": "The atoms are at rest and the interfaces abrupt. Each layer is taken as coherent and uniform, whether or not it could be grown so. This method's gaps are mostly too small, by up to about 0.3 eV in cubic III–V compounds, 0.5 in cubic II–VI ones and 0.9 in ZnO, so it can close a narrow gap that is really open. Real interfaces between families mix and dope each other, which is left out. Against the centre of the top levels in cells of 256 atoms, in r²SCAN without spin–orbit coupling, an alloy's valence edge was mostly within 0.04 eV, but up to 0.12 too low in alloys of very unlike anions, whose highest, partly localised level lay up to 0.18 above it. The small cell also mixes the valleys, so the conduction edge can lie 0.3 eV above the cell's lowest level, and is then uncertain by about 0.1.", "definition": "A barrier is the step in energy that a carrier meets in passing from the first layer into the second, as the mean of the superlattice's two interfaces. For electrons it is the second layer's conduction edge less the first's, and for holes the first layer's valence edge less the second's.", "barriers_eV": {"HSE06": {"electrons": 0.14, "holes": 1.716}, "HSE06 with spin–orbit coupling": {"electrons": 0.14, "holes": 1.697}}, "alignment_as_calculated": "of type I, with both carriers in the first layer, though its smaller barrier is near enough to zero for the method's error to change the type", "first_layer": {"material": "Ge0.9375Sn0.0625", "cell": "one special quasirandom structure of 32 atoms", "unstrained_a_by_Vegards_law_A": 5.705, "mean_strain_in_plane_percent": -0.96, "strain_along_growth_axis_percent": 0.59, "mean_tensile_stress_in_plane_GPa": -1.8, "mean_bond_lengths_A": {"Ge–Ge": 2.445, "Ge–Sn": 2.568}, "band_gap_eV": {"HSE06": 0.585, "HSE06 with spin–orbit coupling": 0.482}, "HSE06_valleys_above_conduction_edge_eV": {"L": [0.16, 0.18, 0.0, 0.01], "Γ": [0.06], "Δ": [0.37, 0.37, 0.25], "X": [0.48, 0.53, 0.34]}, "splitting_of_top_two_valence_bands_from_its_parents_under_this_strain_eV": 0.075, "small_cells_own_highest_level_above_the_valence_edge_eV": 0.0, "structure_before_relaxing": {"cell_A": [[7.99, 0.0, 0.0], [0.0, 11.3, 0.0], [0.0, 0.0, 8.115]], "symbols": ["Ge", "Ge", "Ge", "Ge", "Ge", "Ge", "Ge", "Ge", "Ge", "Ge", "Ge", "Ge", "Ge", "Sn", "Ge", "Ge", "Ge", "Ge", "Ge", "Ge", "Ge", "Ge", "Ge", "Ge", "Ge", "Ge", "Ge", "Ge", "Ge", "Ge", "Ge", "Sn"], "positions_A": [[0.0, 0.0, 1.014], [0.0, 1.412, 3.043], [1.998, 2.825, 3.043], [1.998, 4.238, 1.014], [0.0, 0.0, 5.072], [0.0, 1.412, 7.101], [1.998, 2.825, 7.101], [1.998, 4.238, 5.072], [0.0, 5.65, 1.014], [0.0, 7.062, 3.043], [1.998, 8.475, 3.043], [1.998, 9.888, 1.014], [0.0, 5.65, 5.072], [0.0, 7.062, 7.101], [1.998, 8.475, 7.101], [1.998, 9.888, 5.072], [3.995, 0.0, 1.014], [3.995, 1.412, 3.043], [5.993, 2.825, 3.043], [5.993, 4.238, 1.014], [3.995, 0.0, 5.072], [3.995, 1.412, 7.101], [5.993, 2.825, 7.101], [5.993, 4.238, 5.072], [3.995, 5.65, 1.014], [3.995, 7.062, 3.043], [5.993, 8.475, 3.043], [5.993, 9.888, 1.014], [3.995, 5.65, 5.072], [3.995, 7.062, 7.101], [5.993, 8.475, 7.101], [5.993, 9.888, 5.072]]}, "structure_after_relaxing": {"cell_A": [[7.99, 0.0, 0.0], [0.0, 11.3, 0.0], [0.0, 0.0, 8.116]], "symbols": ["Ge", "Ge", "Ge", "Ge", "Ge", "Ge", "Ge", "Ge", "Ge", "Ge", "Ge", "Ge", "Ge", "Sn", "Ge", "Ge", "Ge", "Ge", "Ge", "Ge", "Ge", "Ge", "Ge", "Ge", "Ge", "Ge", "Ge", "Ge", "Ge", "Ge", "Ge", "Sn"], "positions_A": [[0.003, 0.005, 1.016], [0.017, 1.429, 3.03], [2.015, 2.831, 3.028], [2.011, 4.206, 1.03], [0.086, 0.081, 5.074], [0.017, 1.43, 7.116], [1.997, 2.853, 7.116], [2.012, 4.211, 5.055], [0.013, 5.556, 1.098], [0.019, 7.027, 3.023], [2.002, 8.481, 3.04], [2.014, 9.906, 1.027], [-0.002, 5.581, 4.983], [0.014, 7.033, 7.113], [2.08, 8.563, 7.098], [2.018, 9.915, 5.055], [3.994, 0.028, 1.034], [3.98, 1.429, 3.031], [5.977, 2.808, 3.043], [5.975, 4.207, 1.03], [3.916, 0.106, 5.06], [3.98, 1.433, 7.118], [5.994, 2.831, 7.1], [5.976, 4.209, 5.055], [3.975, 5.634, 1.015], [3.981, 7.033, 3.026], [5.995, 8.399, 2.957], [5.977, 9.901, 1.037], [3.994, 5.658, 5.071], [3.972, 7.04, 7.118], [5.901, 8.482, 7.197], [5.981, 9.896, 5.058]]}}, "second_layer": {"material": "ZnSe", "cell": "four atoms", "unstrained_a_by_Vegards_law_A": 5.647, "mean_strain_in_plane_percent": 0.05, "strain_along_growth_axis_percent": -0.03, "mean_tensile_stress_in_plane_GPa": 0.1, "mean_bond_lengths_A": {"Zn–Se": 2.446}, "band_gap_eV": {"HSE06": 2.442, "HSE06 with spin–orbit coupling": 2.319}, "HSE06_valleys_above_conduction_edge_eV": {"Γ": [0.0], "L": [1.22, 1.22, 1.22, 1.22], "X": [1.38, 1.38, 1.39], "Δ": [1.51, 1.51, 1.51]}, "r2SCAN_splitting_of_top_two_valence_bands_eV": 0.002, "structure_before_relaxing": {"cell_A": [[3.995, 0.0, 0.0], [0.0, 5.65, 0.0], [0.0, 0.0, 3.992]], "symbols": ["Zn", "Se", "Zn", "Se"], "positions_A": [[0.0, 0.0, 0.998], [0.0, 1.412, 2.994], [1.998, 2.825, 2.994], [1.998, 4.238, 0.998]]}, "structure_after_relaxing": {"cell_A": [[3.995, 0.0, 0.0], [0.0, 5.65, 0.0], [0.0, 0.0, 3.992]], "symbols": ["Zn", "Se", "Zn", "Se"], "positions_A": [[0.0, 0.0, 0.998], [0.0, 1.412, 2.994], [1.998, 2.825, 2.994], [1.998, 4.238, 0.998]]}}, "superlattice_before_relaxing": {"cell_A": [[7.99, 0.0, 0.0], [0.0, 11.3, 0.0], [0.0, 0.0, 32.199]], "symbols": ["Ge", "Ge", "Ge", "Ge", "Ge", "Ge", "Ge", "Ge", "Ge", "Ge", "Ge", "Ge", "Ge", "Sn", "Ge", "Ge", "Ge", "Ge", "Ge", "Ge", "Ge", "Ge", "Ge", "Ge", "Ge", "Ge", "Ge", "Ge", "Ge", "Ge", "Ge", "Sn", "Ge", "Ge", "Ge", "Ge", "Ge", "Ge", "Ge", "Ge", "Ge", "Ge", "Ge", "Ge", "Ge", "Sn", "Ge", "Ge", "Ge", "Ge", "Ge", "Ge", "Ge", "Ge", "Ge", "Ge", "Ge", "Ge", "Ge", "Ge", "Ge", "Ge", "Ge", "Sn", "Zn", "Se", "Zn", "Se", "Zn", "Se", "Zn", "Se", "Zn", "Se", "Zn", "Se", "Zn", "Se", "Zn", "Se", "Zn", "Se", "Zn", "Se", "Zn", "Se", "Zn", "Se", "Zn", "Se", "Zn", "Se", "Zn", "Se", "Zn", "Se", "Zn", "Se", "Zn", "Se", "Zn", "Se", "Zn", "Se", "Zn", "Se", "Zn", "Se", "Zn", "Se", "Zn", "Se", "Zn", "Se", "Zn", "Se", "Zn", "Se", "Zn", "Se", "Zn", "Se", "Zn", "Se", "Zn", "Se", "Zn", "Se"], "positions_A": [[0.003, 0.005, 1.016], [0.017, 1.429, 3.03], [2.015, 2.831, 3.028], [2.011, 4.206, 1.03], [0.086, 0.081, 5.074], [0.017, 1.43, 7.116], [1.997, 2.853, 7.116], [2.012, 4.211, 5.055], [0.013, 5.556, 1.098], [0.019, 7.027, 3.023], [2.002, 8.481, 3.04], [2.014, 9.906, 1.027], [7.989, 5.581, 4.983], [0.014, 7.033, 7.113], [2.08, 8.563, 7.098], [2.018, 9.915, 5.055], [3.994, 0.028, 1.034], [3.98, 1.429, 3.031], [5.977, 2.808, 3.043], [5.975, 4.207, 1.03], [3.916, 0.106, 5.06], [3.98, 1.433, 7.118], [5.994, 2.831, 7.1], [5.976, 4.209, 5.055], [3.975, 5.634, 1.015], [3.981, 7.033, 3.026], [5.995, 8.399, 2.957], [5.977, 9.901, 1.037], [3.994, 5.658, 5.071], [3.972, 7.04, 7.118], [5.901, 8.482, 7.197], [5.981, 9.896, 5.058], [0.003, 0.005, 9.131], [0.017, 1.429, 11.146], [2.015, 2.831, 11.144], [2.011, 4.206, 9.146], [0.086, 0.081, 13.189], [0.017, 1.43, 15.232], [1.997, 2.853, 15.232], [2.012, 4.211, 13.171], [0.013, 5.556, 9.214], [0.019, 7.027, 11.139], [2.002, 8.481, 11.156], [2.014, 9.906, 9.143], [7.989, 5.581, 13.099], [0.014, 7.033, 15.229], [2.08, 8.563, 15.214], [2.018, 9.915, 13.171], [3.994, 0.028, 9.15], [3.98, 1.429, 11.147], [5.977, 2.808, 11.159], [5.975, 4.207, 9.146], [3.916, 0.106, 13.176], [3.98, 1.433, 15.234], [5.994, 2.831, 15.216], [5.976, 4.209, 13.171], [3.975, 5.634, 9.131], [3.981, 7.033, 11.142], [5.995, 8.399, 11.073], [5.977, 9.901, 9.153], [3.994, 5.658, 13.187], [3.972, 7.04, 15.234], [5.901, 8.482, 15.313], [5.981, 9.896, 13.174], [7.99, 0.0, 17.23], [7.99, 1.412, 19.226], [1.998, 2.825, 19.226], [1.998, 4.238, 17.23], [7.99, 0.0, 21.222], [7.99, 1.412, 23.217], [1.998, 2.825, 23.217], [1.998, 4.238, 21.222], [7.99, 0.0, 25.213], [7.99, 1.412, 27.209], [1.998, 2.825, 27.209], [1.998, 4.238, 25.213], [7.99, 0.0, 29.205], [7.99, 1.412, 31.201], [1.998, 2.825, 31.201], [1.998, 4.238, 29.205], [7.99, 5.65, 17.23], [7.99, 7.062, 19.226], [1.998, 8.475, 19.226], [1.998, 9.888, 17.23], [7.99, 5.65, 21.222], [7.99, 7.062, 23.217], [1.998, 8.475, 23.217], [1.998, 9.888, 21.222], [7.99, 5.65, 25.213], [7.99, 7.062, 27.209], [1.998, 8.475, 27.209], [1.998, 9.888, 25.213], [7.99, 5.65, 29.205], [7.99, 7.062, 31.201], [1.998, 8.475, 31.201], [1.998, 9.888, 29.205], [3.995, 0.0, 17.23], [3.995, 1.412, 19.226], [5.993, 2.825, 19.226], [5.993, 4.238, 17.23], [3.995, 0.0, 21.222], [3.995, 1.412, 23.217], [5.993, 2.825, 23.217], [5.993, 4.238, 21.222], [3.995, 0.0, 25.213], [3.995, 1.412, 27.209], [5.993, 2.825, 27.209], [5.993, 4.238, 25.213], [3.995, 0.0, 29.205], [3.995, 1.412, 31.201], [5.993, 2.825, 31.201], [5.993, 4.238, 29.205], [3.995, 5.65, 17.23], [3.995, 7.062, 19.226], [5.993, 8.475, 19.226], [5.993, 9.888, 17.23], [3.995, 5.65, 21.222], [3.995, 7.062, 23.217], [5.993, 8.475, 23.217], [5.993, 9.888, 21.222], [3.995, 5.65, 25.213], [3.995, 7.062, 27.209], [5.993, 8.475, 27.209], [5.993, 9.888, 25.213], [3.995, 5.65, 29.205], [3.995, 7.062, 31.201], [5.993, 8.475, 31.201], [5.993, 9.888, 29.205]]}, "superlattice_after_relaxing": {"cell_A": [[7.99, 0.0, 0.0], [0.0, 11.3, 0.0], [0.0, 0.0, 32.199]], "symbols": ["Ge", "Ge", "Ge", "Ge", "Ge", "Ge", "Ge", "Ge", "Ge", "Ge", "Ge", "Ge", "Ge", "Sn", "Ge", "Ge", "Ge", "Ge", "Ge", "Ge", "Ge", "Ge", "Ge", "Ge", "Ge", "Ge", "Ge", "Ge", "Ge", "Ge", "Ge", "Sn", "Ge", "Ge", "Ge", "Ge", "Ge", "Ge", "Ge", "Ge", "Ge", "Ge", "Ge", "Ge", "Ge", "Sn", "Ge", "Ge", "Ge", "Ge", "Ge", "Ge", "Ge", "Ge", "Ge", "Ge", "Ge", "Ge", "Ge", "Ge", "Ge", "Ge", "Ge", "Sn", "Zn", "Se", "Zn", "Se", "Zn", "Se", "Zn", "Se", "Zn", "Se", "Zn", "Se", "Zn", "Se", "Zn", "Se", "Zn", "Se", "Zn", "Se", "Zn", "Se", "Zn", "Se", "Zn", "Se", "Zn", "Se", "Zn", "Se", "Zn", "Se", "Zn", "Se", "Zn", "Se", "Zn", "Se", "Zn", "Se", "Zn", "Se", "Zn", "Se", "Zn", "Se", "Zn", "Se", "Zn", "Se", "Zn", "Se", "Zn", "Se", "Zn", "Se", "Zn", "Se", "Zn", "Se", "Zn", "Se", "Zn", "Se"], "positions_A": [[0.011, 0.029, 1.155], [0.028, 1.62, 3.037], [2.016, 3.035, 3.009], [2.003, 4.281, 0.925], [0.093, 0.245, 5.062], [0.024, 1.6, 7.097], [2.003, 3.025, 7.113], [2.023, 4.375, 5.055], [0.024, 5.684, 1.08], [0.03, 7.215, 2.978], [2.012, 8.66, 3.074], [2.002, 9.925, 0.985], [7.994, 5.735, 4.924], [0.019, 7.202, 7.058], [2.086, 8.732, 7.102], [2.031, 10.09, 5.073], [4.004, 0.012, 1.131], [3.985, 1.615, 2.987], [5.992, 2.996, 3.045], [6.007, 4.293, 0.977], [3.923, 0.288, 5.025], [3.988, 1.609, 7.088], [6.004, 3.002, 7.105], [5.981, 4.368, 5.064], [3.99, 5.666, 1.118], [3.986, 7.208, 3.025], [6.0, 8.571, 2.945], [6.009, 9.932, 0.929], [4.005, 5.821, 5.06], [3.98, 7.214, 7.099], [5.907, 8.655, 7.196], [5.982, 10.064, 5.051], [0.01, 0.176, 9.104], [0.02, 1.6, 11.109], [2.018, 3.001, 11.137], [2.016, 4.381, 9.139], [0.09, 0.264, 13.147], [0.018, 1.489, 15.251], [1.996, 2.901, 15.106], [2.01, 4.414, 13.15], [0.02, 5.736, 9.175], [0.019, 7.204, 11.106], [2.006, 8.647, 11.144], [2.019, 10.076, 9.14], [7.986, 5.785, 13.079], [0.025, 7.03, 15.344], [2.058, 8.587, 15.086], [2.017, 10.095, 13.148], [3.998, 0.199, 9.11], [3.984, 1.596, 11.106], [5.981, 2.977, 11.146], [5.983, 4.384, 9.139], [3.917, 0.282, 13.135], [3.974, 1.49, 15.25], [5.991, 2.862, 15.069], [5.98, 4.404, 13.143], [3.982, 5.806, 9.105], [3.986, 7.204, 11.109], [5.996, 8.575, 11.077], [5.983, 10.076, 9.152], [3.998, 5.85, 13.154], [3.957, 7.094, 15.272], [5.915, 8.498, 15.233], [5.987, 10.073, 13.192], [7.983, -0.009, 17.13], [7.971, 1.24, 19.258], [1.994, 2.609, 19.276], [2.025, 4.081, 17.303], [7.972, -0.165, 21.249], [7.979, 1.254, 23.237], [1.988, 2.662, 23.222], [1.982, 4.078, 21.232], [7.986, -0.156, 25.234], [7.991, 1.256, 27.234], [1.999, 2.663, 27.201], [1.993, 4.074, 25.214], [7.997, -0.174, 29.223], [7.996, 1.304, 31.211], [2.009, 2.773, 31.273], [2.007, 4.072, 29.185], [8.003, 5.48, 17.332], [7.975, 6.904, 19.32], [1.986, 8.302, 19.221], [2.004, 9.82, 17.246], [7.974, 5.487, 21.296], [7.979, 6.904, 23.271], [1.986, 8.314, 23.219], [1.978, 9.722, 21.219], [7.985, 5.479, 25.249], [7.992, 6.904, 27.231], [1.999, 8.316, 27.206], [1.992, 9.729, 25.213], [7.996, 5.465, 29.204], [7.997, 6.969, 31.163], [2.001, 8.45, 31.298], [2.004, 9.727, 29.194], [3.982, 0.015, 17.148], [3.987, 1.228, 19.285], [5.967, 2.635, 19.235], [5.953, 4.1, 17.245], [3.98, -0.18, 21.266], [3.983, 1.251, 23.243], [5.978, 2.664, 23.211], [5.976, 4.079, 21.216], [3.987, -0.158, 25.237], [3.994, 1.254, 27.233], [5.991, 2.663, 27.206], [5.985, 4.073, 25.211], [4.001, -0.175, 29.218], [4.011, 1.303, 31.201], [6.004, 2.799, 31.305], [5.997, 4.07, 29.195], [3.965, 5.612, 17.154], [3.981, 6.899, 19.253], [5.973, 8.302, 19.263], [5.966, 9.824, 17.312], [3.977, 5.491, 21.246], [3.982, 6.899, 23.241], [5.979, 8.307, 23.236], [5.979, 9.722, 21.248], [3.988, 5.486, 25.234], [3.994, 6.9, 27.232], [5.992, 8.308, 27.186], [5.986, 9.735, 25.212], [4.003, 5.476, 29.227], [4.008, 6.975, 31.2], [6.009, 8.46, 31.25], [5.998, 9.731, 29.158]]}, "run_times": ["r²SCAN+rVV10 relaxation of a strained layer in VASP, 2 runs (4 to 32 atoms): 89 to 1,454 s each on 16 vCPUs (AMD EPYC).", "r²SCAN and HSE06 levels of a strained layer in VASP, 2 runs (4 to 32 atoms): 162 to 3,406 s each on 16 vCPUs (AMD EPYC, Intel Xeon).", "r²SCAN levels of a strained layer, without and with spin–orbit coupling, in VASP, 2 runs (4 to 32 atoms): 37 to 785 s each on 16 vCPUs (AMD EPYC, Intel Xeon).", "r²SCAN relaxation of the superlattice in VASP (128 atoms): 3,561 s on 60 vCPUs (Intel Xeon)."]}